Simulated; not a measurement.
{"material": "amorphous Si₀.₉Ba₀.₁O₁.₉ on GaN", "family": "amorphous insulators on GaN and silicon carbide", "design": {"channel": "GaN", "host": "Si", "guest": "Ba", "share": 0.1, "nitrogen": 0}, "what": "one periodic stack of amorphous Si₀.₉Ba₀.₁O₁.₉ and GaN(0001), with two interfaces", "formula": "Ba4Ga120H18N120O87Si37", "method": "Quenched from the melt with the learned potential PET-MAD, and partly relaxed in r²SCAN with the channel's inner planes held. The barriers use this stack's line-up, HSE06 edges for the channel, and dielectric-dependent PBE0 edges for the vibrating glass. The channel is two mirrored halves, whose backs are capped with hydrogen and face each other across a gap.", "check_against_measurements": {"summary": "Barriers for holes were compared with 18 photoemission values from three groups, mostly of simple oxides on GaN. A change of insulator within one group's values was 0.63 eV off, against 1.03 eV for predicting no change, but among the metal oxides alone it was hardly better than predicting no change. Barriers for electrons failed the same check (1.6 eV off, no better than no change), and oxynitrides, the interface's own dipole and the other properties are unchecked.", "properties": {"barrier for holes": {"bar": "missed, with an error in a change of 0.63 eV, where 0.5 was allowed and predicting no change gives 1.03", "least_change_taken_as_resolved": "0.65 eV"}}, "failed": {"barrier for electrons": "an error in a change of 1.63 eV, against a bar of 0.50 and 1.60 for predicting no change"}}, "known_limit": "Against 12 measured cases on GaN and SiC, ten of this method's conduction edges were within about 0.8 eV, as often high as low. MgO's was about 3 eV too low, and that of an oxide of Al and Ti 1.5 eV too high. So a change in the barrier for electrons between insulators was no better than predicting none.", "caveats": ["By our own rule, a cell is partly crystallised if its cations' strongest Bragg peak is over half a perfect crystal's. Glassy ones have 0.15 to 0.4 of it, and some lie between.", "The hybrid's gaps of these glasses can miss those of real films by about 2 eV either way. Silica's is 9.9 eV against a measured 8.9 (Afanas'ev and Stesmans, 2000), and MgO's barriers on GaN are 2.3 eV for holes and 0.1 for electrons, against a measured 1.2 and 2.8 (Supardan and colleagues, 2019)."], "against_photoemission": "This very pair wasn't compared. In the check's SiO₂ on GaN, the barrier for holes is within 0.1 eV of the median of 2 series of measurements (whose values span 1.2 eV). This design may miss by another amount.", "quench_ps": 13.8, "partly_crystallised": false, "strongest_bragg_peak_of_the_cations": 0.194, "barriers_ev": {"electrons": 3.727, "holes": 1.397}, "r2scan_gap_at_one_k_point_ev": 1.92, "largest_force_left_ev_angstrom": 0.118, "structure_from_learned_potential": {"lattice_angstrom": [[9.567, 5.524, 0.0], [-9.567, 5.524, 0.0], [0.0, 0.0, 47.514]], "sites_fractional": [["Ga", 0.9959, 0.4936, 0.5906], ["Ga", 0.1852, 0.8388, 0.5891], ["Ga", 0.0032, 0.9976, 0.5904], ["Ga", 0.1685, 0.3311, 0.5928], ["Ga", 0.3254, 0.6573, 0.5946], ["Ga", 0.3356, 0.1725, 0.5836], ["Ga", 0.5036, 0.5068, 0.5917], ["Ga", 0.669, 0.8342, 0.5846], ["Ga", 0.4989, 0.0013, 0.5934], ["Ga", 0.6575, 0.3243, 0.59], ["Ga", 0.8376, 0.669, 0.5895], ["Ga", 0.8257, 0.1584, 0.5886], ["N", 0.1658, 0.664, 0.5775], ["N", 0.3402, 0.0089, 0.5751], ["N", 0.1664, 0.1661, 0.5758], ["N", 0.3334, 0.4984, 0.5782], ["N", 0.4963, 0.8295, 0.5798], ["N", 0.5004, 0.3408, 0.5761], ["N", 0.6688, 0.6682, 0.5752], ["N", 0.8374, 0.9968, 0.5754], ["N", 0.6609, 0.1622, 0.5754], ["N", 0.8279, 0.4944, 0.578], ["N", 0.0116, 0.8341, 0.5778], ["N", 0.9982, 0.3258, 0.5777], ["Ga", 0.1668, 0.6658, 0.5363], ["Ga", 0.3345, 0.0005, 0.5345], ["Ga", 0.1655, 0.1671, 0.5351], ["Ga", 0.3334, 0.4998, 0.537], ["Ga", 0.4975, 0.8325, 0.5366], ["Ga", 0.5015, 0.3361, 0.5351], ["Ga", 0.6664, 0.6656, 0.5348], ["Ga", 0.8348, 0.0004, 0.5347], ["Ga", 0.6652, 0.1657, 0.5354], ["Ga", 0.8328, 0.499, 0.5363], ["Ga", 0.0019, 0.8338, 0.5362], ["Ga", 0.0005, 0.3323, 0.5364], ["N", 0.0, 0.5, 0.5224], ["N", 0.1667, 0.8333, 0.5224], ["N", 0.0, 0.0, 0.5224], ["N", 0.1667, 0.3333, 0.5224], ["N", 0.3333, 0.6667, 0.5224], ["N", 0.3333, 0.1667, 0.5224], ["N", 0.5, 0.5, 0.5224], ["N", 0.6667, 0.8333, 0.5224], ["N", 0.5, 0.0, 0.5224], ["N", 0.6667, 0.3333, 0.5224], ["N", 0.8333, 0.6667, 0.5224], ["N", 0.8333, 0.1667, 0.5224], ["Ga", 0.0, 0.5, 0.4812], ["Ga", 0.1667, 0.8333, 0.4812], ["Ga", 0.0, 0.0, 0.4812], ["Ga", 0.1667, 0.3333, 0.4812], ["Ga", 0.3333, 0.6667, 0.4812], ["Ga", 0.3333, 0.1667, 0.4812], ["Ga", 0.5, 0.5, 0.4812], ["Ga", 0.6667, 0.8333, 0.4812], ["Ga", 0.5, 0.0, 0.4812], ["Ga", 0.6667, 0.3333, 0.4812], ["Ga", 0.8333, 0.6667, 0.4812], ["Ga", 0.8333, 0.1667, 0.4812], ["N", 0.1667, 0.6667, 0.4677], ["N", 0.3333, 1.0, 0.4677], ["N", 0.1667, 0.1667, 0.4677], ["N", 0.3333, 0.5, 0.4677], ["N", 0.5, 0.8333, 0.4677], ["N", 0.5, 0.3333, 0.4677], ["N", 0.6667, 0.6667, 0.4677], ["N", 0.8333, 1.0, 0.4677], ["N", 0.6667, 0.1667, 0.4677], ["N", 0.8333, 0.5, 0.4677], ["N", 0.0, 0.8333, 0.4677], ["N", 1.0, 0.3333, 0.4677], ["Ga", 0.1667, 0.6667, 0.4265], ["Ga", 0.3333, 1.0, 0.4265], ["Ga", 0.1667, 0.1667, 0.4265], ["Ga", 0.3333, 0.5, 0.4265], ["Ga", 0.5, 0.8333, 0.4265], ["Ga", 0.5, 0.3333, 0.4265], ["Ga", 0.6667, 0.6667, 0.4265], ["Ga", 0.8333, 1.0, 0.4265], ["Ga", 0.6667, 0.1667, 0.4265], ["Ga", 0.8333, 0.5, 0.4265], ["Ga", 0.0, 0.8333, 0.4265], ["Ga", 1.0, 0.3333, 0.4265], ["N", 0.0, 0.5, 0.4131], ["N", 0.1667, 0.8333, 0.4131], ["N", 0.0, 0.0, 0.4131], ["N", 0.1667, 0.3333, 0.4131], ["N", 0.3333, 0.6667, 0.4131], ["N", 0.3333, 0.1667, 0.4131], ["N", 0.5, 0.5, 0.4131], ["N", 0.6667, 0.8333, 0.4131], ["N", 0.5, 0.0, 0.4131], ["N", 0.6667, 0.3333, 0.4131], ["N", 0.8333, 0.6667, 0.4131], ["N", 0.8333, 0.1667, 0.4131], ["Ga", 0.0, 0.5, 0.3719], ["Ga", 0.1667, 0.8333, 0.3719], ["Ga", 0.0, 0.0, 0.3719], ["Ga", 0.1667, 0.3333, 0.3719], ["Ga", 0.3333, 0.6667, 0.3719], ["Ga", 0.3333, 0.1667, 0.3719], ["Ga", 0.5, 0.5, 0.3719], ["Ga", 0.6667, 0.8333, 0.3719], ["Ga", 0.5, 0.0, 0.3719], ["Ga", 0.6667, 0.3333, 0.3719], ["Ga", 0.8333, 0.6667, 0.3719], ["Ga", 0.8333, 0.1667, 0.3719], ["N", 0.1667, 0.6667, 0.3584], ["N", 0.3333, 1.0, 0.3584], ["N", 0.1667, 0.1667, 0.3584], ["N", 0.3333, 0.5, 0.3584], ["N", 0.5, 0.8333, 0.3584], ["N", 0.5, 0.3333, 0.3584], ["N", 0.6667, 0.6667, 0.3584], ["N", 0.8333, 1.0, 0.3584], ["N", 0.6667, 0.1667, 0.3584], ["N", 0.8333, 0.5, 0.3584], ["N", 0.0, 0.8333, 0.3584], ["N", 1.0, 0.3333, 0.3584], ["H", 0.3333, 1.0, 0.3369], ["H", 0.1667, 0.1667, 0.3369], ["H", 0.3333, 0.5, 0.3369], ["H", 0.5, 0.8333, 0.3369], ["H", 0.6667, 0.6667, 0.3369], ["H", 0.6667, 0.1667, 0.3369], ["H", 0.8333, 0.5, 0.3369], ["H", 0.0, 0.8333, 0.3369], ["H", 1.0, 0.3333, 0.3369], ["Ga", 0.0111, 0.5056, 0.9987], ["Ga", 0.1655, 0.8322, 0.0013], ["Ga", 0.9904, 0.9925, 0.9979], ["Ga", 0.1858, 0.3491, 0.9991], ["Ga", 0.3215, 0.6637, 0.0022], ["Ga", 0.3406, 0.172, 0.9981], ["Ga", 0.4897, 0.4964, 0.0012], ["Ga", 0.6647, 0.8395, 0.9995], ["Ga", 0.5003, 0.0045, 0.0014], ["Ga", 0.6738, 0.337, 0.9999], ["Ga", 0.8357, 0.6629, 0.9982], ["Ga", 0.8358, 0.1723, 0.0], ["N", 0.1625, 0.6712, 0.0169], ["N", 0.3328, 0.0043, 0.0129], ["N", 0.1652, 0.1663, 0.0096], ["N", 0.3363, 0.5084, 0.0169], ["N", 0.4957, 0.8319, 0.0124], ["N", 0.5044, 0.337, 0.0133], ["N", 0.6643, 0.6683, 0.0099], ["N", 0.8312, 0.0016, 0.0134], ["N", 0.6683, 0.1692, 0.0145], ["N", 0.8396, 0.501, 0.0142], ["N", 0.998, 0.8333, 0.013], ["N", 0.0086, 0.3359, 0.0113], ["Ga", 0.1652, 0.6665, 0.0561], ["Ga", 0.3329, 0.0006, 0.0544], ["Ga", 0.1663, 0.1663, 0.0531], ["Ga", 0.3333, 0.5007, 0.0563], ["Ga", 0.4992, 0.8326, 0.0544], ["Ga", 0.5011, 0.3334, 0.0544], ["Ga", 0.6669, 0.6669, 0.0535], ["Ga", 0.8335, 0.0006, 0.0544], ["Ga", 0.6675, 0.1678, 0.0549], ["Ga", 0.8349, 0.5004, 0.0543], ["Ga", 0.9996, 0.8327, 0.0541], ["Ga", 0.0016, 0.3347, 0.0537], ["N", 0.0, 0.5, 0.0681], ["N", 0.1667, 0.8333, 0.0681], ["N", 0.0, 0.0, 0.0681], ["N", 0.1667, 0.3333, 0.0681], ["N", 0.3333, 0.6667, 0.0681], ["N", 0.3333, 0.1667, 0.0681], ["N", 0.5, 0.5, 0.0681], ["N", 0.6667, 0.8333, 0.0681], ["N", 0.5, 0.0, 0.0681], ["N", 0.6667, 0.3333, 0.0681], ["N", 0.8333, 0.6667, 0.0681], ["N", 0.8333, 0.1667, 0.0681], ["Ga", 0.0, 0.5, 0.1093], ["Ga", 0.1667, 0.8333, 0.1093], ["Ga", 0.0, 0.0, 0.1093], ["Ga", 0.1667, 0.3333, 0.1093], ["Ga", 0.3333, 0.6667, 0.1093], ["Ga", 0.3333, 0.1667, 0.1093], ["Ga", 0.5, 0.5, 0.1093], ["Ga", 0.6667, 0.8333, 0.1093], ["Ga", 0.5, 0.0, 0.1093], ["Ga", 0.6667, 0.3333, 0.1093], ["Ga", 0.8333, 0.6667, 0.1093], ["Ga", 0.8333, 0.1667, 0.1093], ["N", 0.1667, 0.6667, 0.1228], ["N", 0.3333, 1.0, 0.1228], ["N", 0.1667, 0.1667, 0.1228], ["N", 0.3333, 0.5, 0.1228], ["N", 0.5, 0.8333, 0.1228], ["N", 0.5, 0.3333, 0.1228], ["N", 0.6667, 0.6667, 0.1228], ["N", 0.8333, 1.0, 0.1228], ["N", 0.6667, 0.1667, 0.1228], ["N", 0.8333, 0.5, 0.1228], ["N", 0.0, 0.8333, 0.1228], ["N", 1.0, 0.3333, 0.1228], ["Ga", 0.1667, 0.6667, 0.164], ["Ga", 0.3333, 1.0, 0.164], ["Ga", 0.1667, 0.1667, 0.164], ["Ga", 0.3333, 0.5, 0.164], ["Ga", 0.5, 0.8333, 0.164], ["Ga", 0.5, 0.3333, 0.164], ["Ga", 0.6667, 0.6667, 0.164], ["Ga", 0.8333, 1.0, 0.164], ["Ga", 0.6667, 0.1667, 0.164], ["Ga", 0.8333, 0.5, 0.164], ["Ga", 0.0, 0.8333, 0.164], ["Ga", 1.0, 0.3333, 0.164], ["N", 0.0, 0.5, 0.1775], ["N", 0.1667, 0.8333, 0.1775], ["N", 0.0, 0.0, 0.1775], ["N", 0.1667, 0.3333, 0.1775], ["N", 0.3333, 0.6667, 0.1775], ["N", 0.3333, 0.1667, 0.1775], ["N", 0.5, 0.5, 0.1775], ["N", 0.6667, 0.8333, 0.1775], ["N", 0.5, 0.0, 0.1775], ["N", 0.6667, 0.3333, 0.1775], ["N", 0.8333, 0.6667, 0.1775], ["N", 0.8333, 0.1667, 0.1775], ["Ga", 0.0, 0.5, 0.2186], ["Ga", 0.1667, 0.8333, 0.2186], ["Ga", 0.0, 0.0, 0.2186], ["Ga", 0.1667, 0.3333, 0.2186], ["Ga", 0.3333, 0.6667, 0.2186], ["Ga", 0.3333, 0.1667, 0.2186], ["Ga", 0.5, 0.5, 0.2186], ["Ga", 0.6667, 0.8333, 0.2186], ["Ga", 0.5, 0.0, 0.2186], ["Ga", 0.6667, 0.3333, 0.2186], ["Ga", 0.8333, 0.6667, 0.2186], ["Ga", 0.8333, 0.1667, 0.2186], ["N", 0.1667, 0.6667, 0.2321], ["N", 0.3333, 1.0, 0.2321], ["N", 0.1667, 0.1667, 0.2321], ["N", 0.3333, 0.5, 0.2321], ["N", 0.5, 0.8333, 0.2321], ["N", 0.5, 0.3333, 0.2321], ["N", 0.6667, 0.6667, 0.2321], ["N", 0.8333, 1.0, 0.2321], ["N", 0.6667, 0.1667, 0.2321], ["N", 0.8333, 0.5, 0.2321], ["N", 0.0, 0.8333, 0.2321], ["N", 1.0, 0.3333, 0.2321], ["H", 0.3333, 1.0, 0.2536], ["H", 0.1667, 0.1667, 0.2536], ["H", 0.3333, 0.5, 0.2536], ["H", 0.5, 0.8333, 0.2536], ["H", 0.6667, 0.6667, 0.2536], ["H", 0.6667, 0.1667, 0.2536], ["H", 0.8333, 0.5, 0.2536], ["H", 0.0, 0.8333, 0.2536], ["H", 1.0, 0.3333, 0.2536], ["O", 0.783, 0.5698, 0.7669], ["O", 0.7621, 0.4871, 0.8581], ["O", 0.2665, 0.3627, 0.8686], ["Si", 0.1262, 0.6644, 0.8844], ["O", 0.5699, 0.239, 0.6237], ["O", 0.7635, 0.1052, 0.7231], ["O", 0.0339, 0.2099, 0.8967], ["O", 0.7171, 0.4701, 0.6533], ["O", 0.5847, 0.6078, 0.7479], ["O", 0.5246, 0.5218, 0.802], ["O", 0.8483, 0.959, 0.9113], ["O", 0.2143, 0.4659, 0.9153], ["Si", 0.2014, 0.383, 0.7563], ["O", 0.3442, 0.8931, 0.6204], ["O", 0.7119, 0.7112, 0.9298], ["O", 0.1356, 0.1266, 0.6753], ["O", 0.1852, 0.2933, 0.6294], ["O", 0.8281, 0.6236, 0.961], ["Si", 0.3977, 0.8167, 0.7079], ["O", 0.5243, 0.0149, 0.9631], ["O", 0.1379, 0.7144, 0.6512], ["Si", 0.8057, 0.521, 0.798], ["O", 0.3903, 0.8499, 0.6748], ["O", 0.2904, 0.0548, 0.763], ["O", 0.8029, 0.9347, 0.7661], ["O", 0.5439, 0.5397, 0.6289], ["O", 0.6172, 0.0277, 0.7708], ["Si", 0.3845, 0.3299, 0.944], ["Si", 0.5389, 0.2781, 0.7123], ["Si", 0.706, 0.9653, 0.7044], ["O", 0.6494, 0.4408, 0.7181], ["O", 0.0221, 0.4999, 0.7344], ["O", 0.7684, 0.2619, 0.8774], ["O", 0.8224, 0.7039, 0.6256], ["Si", 0.8331, 0.7867, 0.6932], ["Si", 0.8002, 0.8694, 0.9401], ["O", 0.6596, 0.9771, 0.8667], ["Si", 0.7836, 0.131, 0.6528], ["O", 0.6845, 0.0013, 0.6726], ["O", 0.8153, 0.1606, 0.9617], ["Ba", 0.3901, 0.0136, 0.8265], ["O", 0.7164, 0.7705, 0.8429], ["O", 0.8114, 0.4674, 0.9136], ["Si", 0.2845, 0.8603, 0.653], ["O", 0.1667, 0.8159, 0.8692], ["Si", 0.669, 0.0437, 0.949], ["O", 0.8297, 0.7033, 0.7214], ["O", 0.6455, 0.5908, 0.8793], ["Si", 0.6901, 0.1501, 0.747], ["O", 0.1012, 0.4911, 0.6788], ["Si", 0.7434, 0.9266, 0.846], ["O", 0.4814, 0.6489, 0.9052], ["O", 0.7069, 0.3486, 0.9621], ["Si", 0.9633, 0.4234, 0.7649], ["Si", 0.3376, 0.2124, 0.753], ["O", 0.5321, 0.241, 0.6794], ["Si", 0.6436, 0.0996, 0.8831], ["O", 0.098, 0.6789, 0.9173], ["Si", 0.5122, 0.3668, 0.8015], ["O", 0.184, 0.8033, 0.964], ["O", 0.1181, 0.9592, 0.8318], ["Si", 0.3299, 0.6279, 0.9082], ["O", 0.7312, 0.0714, 0.6212], ["O", 0.9436, 0.506, 0.7917], ["O", 0.7622, 0.2616, 0.6599], ["Ba", 0.3346, 0.9907, 0.9221], ["O", 0.9908, 0.4672, 0.6281], ["O", 0.3261, 0.7273, 0.9328], ["Si", 0.9693, 0.0482, 0.8891], ["Si", 0.706, 0.5748, 0.7384], ["O", 0.9466, 0.1842, 0.657], ["Si", 0.0672, 0.8841, 0.8618], ["O", 0.58, 0.1839, 0.7317], ["O", 0.7212, 0.9805, 0.8156], ["O", 0.8203, 0.9178, 0.7038], ["O", 0.1237, 0.7893, 0.758], ["O", 0.9802, 0.8462, 0.6772], ["Si", 0.644, 0.3028, 0.6539], ["O", 0.3932, 0.2467, 0.8198], ["O", 0.2091, 0.5696, 0.9717], ["Si", 0.1627, 0.6594, 0.9487], ["O", 0.9872, 0.5204, 0.9582], ["Si", 0.1409, 0.5121, 0.7117], ["O", 0.2479, 0.9784, 0.6624], ["O", 0.1633, 0.9708, 0.7158], ["O", 0.914, 0.7577, 0.8683], ["O", 0.1769, 0.394, 0.7233], ["O", 0.2119, 0.2427, 0.7621], ["Si", 0.126, 0.5606, 0.6473], ["Ba", 0.9699, 0.8628, 0.782], ["Si", 0.0724, 0.1584, 0.647], ["O", 0.3827, 0.1961, 0.9591], ["O", 0.7014, 0.6854, 0.6734], ["O", 0.2744, 0.6682, 0.8798], ["O", 0.2839, 0.6584, 0.7151], ["Si", 0.6773, 0.9255, 0.783], ["O", 0.2609, 0.258, 0.9209], ["Si", 0.5918, 0.5955, 0.9098], ["O", 0.0899, 0.0023, 0.8863], ["Si", 0.8293, 0.4312, 0.8809], ["O", 0.9266, 0.9215, 0.9619], ["O", 0.5224, 0.4463, 0.927], ["Si", 0.1323, 0.9825, 0.683], ["Si", 0.7649, 0.6452, 0.8538], ["O", 0.5415, 0.7644, 0.7849], ["O", 0.9978, 0.5198, 0.873], ["O", 0.3806, 0.2411, 0.7203], ["Si", 0.8275, 0.4896, 0.9476], ["O", 0.809, 0.2923, 0.7609], ["O", 0.0702, 0.368, 0.775], ["Si", 0.1992, 0.3294, 0.8988], ["O", 0.3632, 0.9158, 0.727], ["O", 0.3548, 0.4102, 0.9699], ["Ba", 0.1579, 0.2322, 0.8276], ["O", 0.8241, 0.6453, 0.8189], ["Si", 0.5019, 0.6078, 0.7761], ["Si", 0.6922, 0.5988, 0.645], ["O", 0.664, 0.378, 0.8061], ["O", 0.6466, 0.0621, 0.9163], ["O", 0.4795, 0.3239, 0.7683], ["O", 0.6763, 0.8935, 0.9564], ["O", 0.4926, 0.0768, 0.8755], ["O", 0.2688, 0.5944, 0.6306], ["O", 0.0088, 0.0196, 0.6276], ["Si", 0.2302, 0.9185, 0.7406], ["O", 0.9078, 0.0275, 0.8567], ["O", 0.5525, 0.8455, 0.715], ["O", 0.3362, 0.5187, 0.7688]]}, "structure_after_r2scan": {"lattice_angstrom": [[9.567, 5.524, 0.0], [-9.567, 5.524, 0.0], [0.0, 0.0, 47.514]], "sites_fractional": [["Ga", 0.9916, 0.492, 0.5911], ["Ga", 0.1814, 0.8382, 0.5902], ["Ga", 0.9999, 0.9972, 0.5907], ["Ga", 0.1634, 0.329, 0.5934], ["Ga", 0.3188, 0.6546, 0.5952], ["Ga", 0.3336, 0.1717, 0.5843], ["Ga", 0.5001, 0.5055, 0.5916], ["Ga", 0.6654, 0.8344, 0.5857], ["Ga", 0.4939, 0.0007, 0.5938], ["Ga", 0.6536, 0.3231, 0.5905], ["Ga", 0.8336, 0.6684, 0.5902], ["Ga", 0.8208, 0.1567, 0.5893], ["N", 0.1615, 0.663, 0.5777], ["N", 0.3375, 0.0077, 0.5753], ["N", 0.1644, 0.1655, 0.5763], ["N", 0.3292, 0.497, 0.5786], ["N", 0.4914, 0.8288, 0.5806], ["N", 0.498, 0.3399, 0.5762], ["N", 0.6656, 0.6688, 0.5755], ["N", 0.8339, 0.9966, 0.5757], ["N", 0.6577, 0.1619, 0.5757], ["N", 0.8243, 0.4938, 0.5783], ["N", 0.008, 0.8334, 0.5781], ["N", 0.9943, 0.3244, 0.5779], ["Ga", 0.166, 0.6657, 0.5365], ["Ga", 0.3341, 0.0003, 0.5348], ["Ga", 0.1653, 0.1672, 0.5354], ["Ga", 0.3326, 0.4995, 0.5373], ["Ga", 0.4969, 0.8323, 0.5369], ["Ga", 0.5013, 0.3358, 0.5352], ["Ga", 0.6664, 0.666, 0.5351], ["Ga", 0.8344, 0.0004, 0.535], ["Ga", 0.665, 0.1658, 0.5356], ["Ga", 0.8323, 0.4988, 0.5367], ["Ga", 0.0016, 0.8336, 0.5366], ["Ga", 0.9999, 0.3321, 0.5367], ["N", 0.0, 0.5, 0.5224], ["N", 0.1667, 0.8333, 0.5224], ["N", 0.0, 0.0, 0.5224], ["N", 0.1667, 0.3333, 0.5224], ["N", 0.3333, 0.6667, 0.5224], ["N", 0.3333, 0.1667, 0.5224], ["N", 0.5, 0.5, 0.5224], ["N", 0.6667, 0.8333, 0.5224], ["N", 0.5, 0.0, 0.5224], ["N", 0.6667, 0.3333, 0.5224], ["N", 0.8333, 0.6667, 0.5224], ["N", 0.8333, 0.1667, 0.5224], ["Ga", 0.0, 0.5, 0.4812], ["Ga", 0.1667, 0.8333, 0.4812], ["Ga", 0.0, 0.0, 0.4812], ["Ga", 0.1667, 0.3333, 0.4812], ["Ga", 0.3333, 0.6667, 0.4812], ["Ga", 0.3333, 0.1667, 0.4812], ["Ga", 0.5, 0.5, 0.4812], ["Ga", 0.6667, 0.8333, 0.4812], ["Ga", 0.5, 0.0, 0.4812], ["Ga", 0.6667, 0.3333, 0.4812], ["Ga", 0.8333, 0.6667, 0.4812], ["Ga", 0.8333, 0.1667, 0.4812], ["N", 0.1667, 0.6667, 0.4677], ["N", 0.3333, 1.0, 0.4677], ["N", 0.1667, 0.1667, 0.4677], ["N", 0.3333, 0.5, 0.4677], ["N", 0.5, 0.8333, 0.4677], ["N", 0.5, 0.3333, 0.4677], ["N", 0.6667, 0.6667, 0.4677], ["N", 0.8333, 1.0, 0.4677], ["N", 0.6667, 0.1667, 0.4677], ["N", 0.8333, 0.5, 0.4677], ["N", 0.0, 0.8333, 0.4677], ["N", 1.0, 0.3333, 0.4677], ["Ga", 0.1667, 0.6667, 0.4265], ["Ga", 0.3333, 1.0, 0.4265], ["Ga", 0.1667, 0.1667, 0.4265], ["Ga", 0.3333, 0.5, 0.4265], ["Ga", 0.5, 0.8333, 0.4265], ["Ga", 0.5, 0.3333, 0.4265], ["Ga", 0.6667, 0.6667, 0.4265], ["Ga", 0.8333, 1.0, 0.4265], ["Ga", 0.6667, 0.1667, 0.4265], ["Ga", 0.8333, 0.5, 0.4265], ["Ga", 0.0, 0.8333, 0.4265], ["Ga", 1.0, 0.3333, 0.4265], ["N", 0.0, 0.5, 0.4131], ["N", 0.1667, 0.8333, 0.4131], ["N", 0.0, 0.0, 0.4131], ["N", 0.1667, 0.3333, 0.4131], ["N", 0.3333, 0.6667, 0.4131], ["N", 0.3333, 0.1667, 0.4131], ["N", 0.5, 0.5, 0.4131], ["N", 0.6667, 0.8333, 0.4131], ["N", 0.5, 0.0, 0.4131], ["N", 0.6667, 0.3333, 0.4131], ["N", 0.8333, 0.6667, 0.4131], ["N", 0.8333, 0.1667, 0.4131], ["Ga", 0.0, 0.5, 0.3719], ["Ga", 0.1667, 0.8333, 0.3719], ["Ga", 0.0, 0.0, 0.3719], ["Ga", 0.1667, 0.3333, 0.3719], ["Ga", 0.3333, 0.6667, 0.3719], ["Ga", 0.3333, 0.1667, 0.3719], ["Ga", 0.5, 0.5, 0.3719], ["Ga", 0.6667, 0.8333, 0.3719], ["Ga", 0.5, 0.0, 0.3719], ["Ga", 0.6667, 0.3333, 0.3719], ["Ga", 0.8333, 0.6667, 0.3719], ["Ga", 0.8333, 0.1667, 0.3719], ["N", 0.1667, 0.6667, 0.3584], ["N", 0.3333, 1.0, 0.3584], ["N", 0.1667, 0.1667, 0.3584], ["N", 0.3333, 0.5, 0.3584], ["N", 0.5, 0.8333, 0.3584], ["N", 0.5, 0.3333, 0.3584], ["N", 0.6667, 0.6667, 0.3584], ["N", 0.8333, 1.0, 0.3584], ["N", 0.6667, 0.1667, 0.3584], ["N", 0.8333, 0.5, 0.3584], ["N", 0.0, 0.8333, 0.3584], ["N", 1.0, 0.3333, 0.3584], ["H", 0.3333, 1.0, 0.3369], ["H", 0.1667, 0.1667, 0.3369], ["H", 0.3333, 0.5, 0.3369], ["H", 0.5, 0.8333, 0.3369], ["H", 0.6667, 0.6667, 0.3369], ["H", 0.6667, 0.1667, 0.3369], ["H", 0.8333, 0.5, 0.3369], ["H", 0.0, 0.8333, 0.3369], ["H", 1.0, 0.3333, 0.3369], ["Ga", 0.0096, 0.5054, 0.9993], ["Ga", 0.1667, 0.8323, 0.0013], ["Ga", 0.9919, 0.9922, 0.9982], ["Ga", 0.1855, 0.3484, 0.9993], ["Ga", 0.3227, 0.663, 0.0022], ["Ga", 0.3427, 0.173, 0.9982], ["Ga", 0.4903, 0.4965, 0.0014], ["Ga", 0.6664, 0.839, 0.9992], ["Ga", 0.5018, 0.0038, 0.0014], ["Ga", 0.6742, 0.3365, 0.0001], ["Ga", 0.8356, 0.6622, 0.9983], ["Ga", 0.8358, 0.1714, 1.0], ["N", 0.1636, 0.6706, 0.0168], ["N", 0.3345, 0.0045, 0.0129], ["N", 0.1668, 0.1664, 0.0097], ["N", 0.3362, 0.5076, 0.0171], ["N", 0.4973, 0.8313, 0.0125], ["N", 0.5058, 0.3375, 0.0135], ["N", 0.6651, 0.6683, 0.0102], ["N", 0.8324, 0.0012, 0.0134], ["N", 0.6692, 0.1689, 0.0147], ["N", 0.8397, 0.501, 0.0145], ["N", 0.9988, 0.8323, 0.0131], ["N", 0.0085, 0.3358, 0.0115], ["Ga", 0.1653, 0.6666, 0.0561], ["Ga", 0.3332, 0.0007, 0.0543], ["Ga", 0.1664, 0.1662, 0.0531], ["Ga", 0.3333, 0.5008, 0.0564], ["Ga", 0.4995, 0.8326, 0.0543], ["Ga", 0.5014, 0.3335, 0.0545], ["Ga", 0.6669, 0.667, 0.0535], ["Ga", 0.8335, 0.0004, 0.0544], ["Ga", 0.6674, 0.1677, 0.0549], ["Ga", 0.8346, 0.5003, 0.0545], ["Ga", 0.9997, 0.8325, 0.0541], ["Ga", 0.0014, 0.3345, 0.0537], ["N", 0.0, 0.5, 0.0681], ["N", 0.1667, 0.8333, 0.0681], ["N", 0.0, 0.0, 0.0681], ["N", 0.1667, 0.3333, 0.0681], ["N", 0.3333, 0.6667, 0.0681], ["N", 0.3333, 0.1667, 0.0681], ["N", 0.5, 0.5, 0.0681], ["N", 0.6667, 0.8333, 0.0681], ["N", 0.5, 0.0, 0.0681], ["N", 0.6667, 0.3333, 0.0681], ["N", 0.8333, 0.6667, 0.0681], ["N", 0.8333, 0.1667, 0.0681], ["Ga", 0.0, 0.5, 0.1093], ["Ga", 0.1667, 0.8333, 0.1093], ["Ga", 0.0, 0.0, 0.1093], ["Ga", 0.1667, 0.3333, 0.1093], ["Ga", 0.3333, 0.6667, 0.1093], ["Ga", 0.3333, 0.1667, 0.1093], ["Ga", 0.5, 0.5, 0.1093], ["Ga", 0.6667, 0.8333, 0.1093], ["Ga", 0.5, 0.0, 0.1093], ["Ga", 0.6667, 0.3333, 0.1093], ["Ga", 0.8333, 0.6667, 0.1093], ["Ga", 0.8333, 0.1667, 0.1093], ["N", 0.1667, 0.6667, 0.1228], ["N", 0.3333, 1.0, 0.1228], ["N", 0.1667, 0.1667, 0.1228], ["N", 0.3333, 0.5, 0.1228], ["N", 0.5, 0.8333, 0.1228], ["N", 0.5, 0.3333, 0.1228], ["N", 0.6667, 0.6667, 0.1228], ["N", 0.8333, 1.0, 0.1228], ["N", 0.6667, 0.1667, 0.1228], ["N", 0.8333, 0.5, 0.1228], ["N", 0.0, 0.8333, 0.1228], ["N", 1.0, 0.3333, 0.1228], ["Ga", 0.1667, 0.6667, 0.164], ["Ga", 0.3333, 1.0, 0.164], ["Ga", 0.1667, 0.1667, 0.164], ["Ga", 0.3333, 0.5, 0.164], ["Ga", 0.5, 0.8333, 0.164], ["Ga", 0.5, 0.3333, 0.164], ["Ga", 0.6667, 0.6667, 0.164], ["Ga", 0.8333, 1.0, 0.164], ["Ga", 0.6667, 0.1667, 0.164], ["Ga", 0.8333, 0.5, 0.164], ["Ga", 0.0, 0.8333, 0.164], ["Ga", 1.0, 0.3333, 0.164], ["N", 0.0, 0.5, 0.1775], ["N", 0.1667, 0.8333, 0.1775], ["N", 0.0, 0.0, 0.1775], ["N", 0.1667, 0.3333, 0.1775], ["N", 0.3333, 0.6667, 0.1775], ["N", 0.3333, 0.1667, 0.1775], ["N", 0.5, 0.5, 0.1775], ["N", 0.6667, 0.8333, 0.1775], ["N", 0.5, 0.0, 0.1775], ["N", 0.6667, 0.3333, 0.1775], ["N", 0.8333, 0.6667, 0.1775], ["N", 0.8333, 0.1667, 0.1775], ["Ga", 0.0, 0.5, 0.2186], ["Ga", 0.1667, 0.8333, 0.2186], ["Ga", 0.0, 0.0, 0.2186], ["Ga", 0.1667, 0.3333, 0.2186], ["Ga", 0.3333, 0.6667, 0.2186], ["Ga", 0.3333, 0.1667, 0.2186], ["Ga", 0.5, 0.5, 0.2186], ["Ga", 0.6667, 0.8333, 0.2186], ["Ga", 0.5, 0.0, 0.2186], ["Ga", 0.6667, 0.3333, 0.2186], ["Ga", 0.8333, 0.6667, 0.2186], ["Ga", 0.8333, 0.1667, 0.2186], ["N", 0.1667, 0.6667, 0.2321], ["N", 0.3333, 1.0, 0.2321], ["N", 0.1667, 0.1667, 0.2321], ["N", 0.3333, 0.5, 0.2321], ["N", 0.5, 0.8333, 0.2321], ["N", 0.5, 0.3333, 0.2321], ["N", 0.6667, 0.6667, 0.2321], ["N", 0.8333, 1.0, 0.2321], ["N", 0.6667, 0.1667, 0.2321], ["N", 0.8333, 0.5, 0.2321], ["N", 0.0, 0.8333, 0.2321], ["N", 1.0, 0.3333, 0.2321], ["H", 0.3333, 1.0, 0.2536], ["H", 0.1667, 0.1667, 0.2536], ["H", 0.3333, 0.5, 0.2536], ["H", 0.5, 0.8333, 0.2536], ["H", 0.6667, 0.6667, 0.2536], ["H", 0.6667, 0.1667, 0.2536], ["H", 0.8333, 0.5, 0.2536], ["H", 0.0, 0.8333, 0.2536], ["H", 1.0, 0.3333, 0.2536], ["O", 0.7666, 0.5635, 0.7682], ["O", 0.7647, 0.4859, 0.8596], ["O", 0.2982, 0.3809, 0.8699], ["Si", 0.1287, 0.6607, 0.8847], ["O", 0.5621, 0.2357, 0.6241], ["O", 0.7456, 0.0975, 0.7237], ["O", 0.0539, 0.2218, 0.8926], ["O", 0.7072, 0.464, 0.6545], ["O", 0.5643, 0.5971, 0.7498], ["O", 0.5105, 0.5144, 0.804], ["O", 0.8649, 0.9842, 0.9134], ["O", 0.2282, 0.4705, 0.9162], ["Si", 0.1848, 0.3739, 0.7576], ["O", 0.3248, 0.8915, 0.6217], ["O", 0.7351, 0.723, 0.9256], ["O", 0.1233, 0.1223, 0.6761], ["O", 0.1689, 0.2898, 0.6304], ["O", 0.8185, 0.6162, 0.9614], ["Si", 0.3753, 0.8102, 0.7086], ["O", 0.5269, 0.0102, 0.9634], ["O", 0.1196, 0.7057, 0.652], ["Si", 0.7919, 0.5132, 0.7988], ["O", 0.3719, 0.8344, 0.6749], ["O", 0.2749, 0.0461, 0.7646], ["O", 0.7784, 0.915, 0.7657], ["O", 0.5364, 0.5329, 0.6289], ["O", 0.5985, 0.0151, 0.7718], ["Si", 0.3923, 0.335, 0.9444], ["Si", 0.5225, 0.2693, 0.7135], ["Si", 0.6843, 0.9569, 0.7052], ["O", 0.6314, 0.4315, 0.7201], ["O", 0.9992, 0.4834, 0.7346], ["O", 0.7719, 0.259, 0.8779], ["O", 0.8145, 0.6974, 0.6264], ["Si", 0.814, 0.7787, 0.6943], ["Si", 0.8101, 0.875, 0.9394], ["O", 0.6602, 0.9746, 0.8672], ["Si", 0.7686, 0.1222, 0.6536], ["O", 0.6651, 0.9921, 0.673], ["O", 0.8164, 0.1561, 0.9618], ["Ba", 0.38, 0.0105, 0.8267], ["O", 0.7191, 0.7708, 0.8437], ["O", 0.8153, 0.4633, 0.9142], ["Si", 0.2653, 0.8519, 0.6545], ["O", 0.1651, 0.812, 0.8703], ["Si", 0.6708, 0.0394, 0.9487], ["O", 0.8089, 0.6949, 0.7226], ["O", 0.6345, 0.5821, 0.8781], ["Si", 0.6714, 0.1388, 0.7481], ["O", 0.0914, 0.4856, 0.6795], ["Si", 0.7434, 0.9255, 0.8461], ["O", 0.4949, 0.6647, 0.9077], ["O", 0.7096, 0.3444, 0.9626], ["Si", 0.9436, 0.4104, 0.7656], ["Si", 0.3208, 0.2032, 0.7545], ["O", 0.5199, 0.236, 0.6805], ["Si", 0.6439, 0.0977, 0.8831], ["O", 0.0977, 0.6707, 0.9176], ["Si", 0.4978, 0.3594, 0.8034], ["O", 0.1845, 0.8041, 0.964], ["O", 0.1122, 0.9516, 0.8325], ["Si", 0.3389, 0.634, 0.9088], ["O", 0.7213, 0.0673, 0.6215], ["O", 0.9279, 0.4958, 0.7923], ["O", 0.7484, 0.2531, 0.6611], ["Ba", 0.3393, 0.9931, 0.9221], ["O", 0.9798, 0.46, 0.6285], ["O", 0.3302, 0.7338, 0.9328], ["Si", 0.977, 0.0551, 0.8886], ["Si", 0.6872, 0.567, 0.74], ["O", 0.9301, 0.1716, 0.6584], ["Si", 0.0639, 0.8786, 0.8625], ["O", 0.5614, 0.1739, 0.7332], ["O", 0.7177, 0.9752, 0.8156], ["O", 0.7966, 0.907, 0.7045], ["O", 0.1035, 0.7809, 0.759], ["O", 0.9627, 0.8414, 0.6788], ["Si", 0.6321, 0.2967, 0.655], ["O", 0.3803, 0.2405, 0.8221], ["O", 0.2142, 0.5723, 0.9712], ["Si", 0.1661, 0.6609, 0.9488], ["O", 0.9883, 0.5233, 0.9595], ["Si", 0.1245, 0.5043, 0.7128], ["O", 0.2319, 0.9671, 0.6668], ["O", 0.1348, 0.969, 0.7189], ["O", 0.9107, 0.7536, 0.8698], ["O", 0.167, 0.3913, 0.7245], ["O", 0.1941, 0.2329, 0.7631], ["Si", 0.1136, 0.5545, 0.648], ["Ba", 0.9556, 0.861, 0.7841], ["Si", 0.0593, 0.1525, 0.6479], ["O", 0.3913, 0.2011, 0.9596], ["O", 0.6868, 0.677, 0.6737], ["O", 0.278, 0.6663, 0.8801], ["O", 0.2616, 0.6543, 0.7175], ["Si", 0.6597, 0.9133, 0.7838], ["O", 0.2681, 0.2598, 0.9215], ["Si", 0.5993, 0.6019, 0.9094], ["O", 0.0907, 1.0, 0.8867], ["Si", 0.8327, 0.428, 0.8815], ["O", 0.931, 0.919, 0.9624], ["O", 0.5306, 0.4578, 0.9286], ["Si", 0.1138, 0.9771, 0.6854], ["Si", 0.7631, 0.6416, 0.8545], ["O", 0.5222, 0.754, 0.7876], ["O", 0.0016, 0.5148, 0.8732], ["O", 0.3644, 0.2317, 0.7217], ["Si", 0.828, 0.4871, 0.948], ["O", 0.7887, 0.2787, 0.7631], ["O", 0.0507, 0.3557, 0.7756], ["Si", 0.218, 0.3384, 0.8986], ["O", 0.3364, 0.9127, 0.7252], ["O", 0.3579, 0.4112, 0.9704], ["Ba", 0.1577, 0.2496, 0.8309], ["O", 0.8166, 0.6388, 0.8199], ["Si", 0.4835, 0.5979, 0.7783], ["Si", 0.6832, 0.5924, 0.6456], ["O", 0.6502, 0.3719, 0.8076], ["O", 0.6465, 0.0599, 0.9164], ["O", 0.4605, 0.3138, 0.7705], ["O", 0.6808, 0.8899, 0.9561], ["O", 0.4935, 0.076, 0.8757], ["O", 0.2568, 0.5916, 0.631], ["O", 0.0017, 0.0156, 0.628], ["Si", 0.2074, 0.9115, 0.7417], ["O", 0.9077, 0.0275, 0.857], ["O", 0.5304, 0.8416, 0.7165], ["O", 0.3167, 0.5064, 0.772]]}, "definitions": "The barrier for holes is the channel's valence edge less the insulator's, and that for electrons is the insulator's conduction edge less the channel's. By our own rule, the glass's valence edge passes over one filled level for every 20 anions, which in oxides usually puts it 0.2 to 0.7 eV under the highest, and with nitrogen can put it further. Its conduction edge passes over up to as many empty levels that are spread over fewer than ten atoms.", "run_times": ["r²SCAN and HSE06 on the channel's crystal (4 atoms): 11 s on 16 vCPUs (Intel Xeon).", "melt, quench and vibrations of the glass with PET-MAD, 6 runs (113 atoms): 2,093 to 2,197 s each on 4 vCPUs (AMD EPYC).", "r²SCAN relaxation of the glass in the DFT code, 6 runs (113 atoms): 228 to 357 s each on 16 vCPUs (AMD EPYC, Intel Xeon).", "levels of the glass in the DFT code, once with HSE06 and twice with dielectric-dependent PBE0, 6 runs (113 atoms): 229 to 503 s each on 16 vCPUs (AMD EPYC, Intel Xeon).", "melt and quench of the insulator on the channel with PET-MAD, 10 runs (296 atoms): 803 to 2,143 s each on 16 vCPUs (AMD EPYC, Intel Xeon).", "r²SCAN relaxation of the stack in the DFT code, 10 runs (386 atoms): 440 to 1,525 s each on 16 vCPUs (AMD EPYC, Intel Xeon)."]}